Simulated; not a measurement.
{"formula": "ZnFeIrO6", "space_group": "P-31c", "property": "magnetocrystalline anisotropy and orbital moments", "method": {"name": "r²SCAN with spin–orbit coupling, in the projected form, by second variation", "program": "dft", "known_error": "Our tests hardly cover such a crystal, and so don't give its error. r²SCAN has no unique form for spins that can tilt. On 60 random magnets with small cells, in the DFT code but with older PAW data and coarser k-meshes, the spin–orbit part in its multicollinear form, which we trust less, differed from the projected form's by a median of 21%, and had the other sign for 6. In the projected form, second variation came within 10% of self-consistent runs for 56 of the 58 of those that had both."}, "notes": ["These values belong to the calculated collinear order, which may well not be the real one, and another order would have others.", "With so heavy an element, second variation can be a third off a self-consistent result.", "With 4d and 5d ions we have set three insulators against measurements, whose sizes are uncertain by a factor of two or three. For SrRu₂O₆ and NaOsO₃ r²SCAN gave the measured easy axis, but a smaller size, by up to about five times, or fifteen with canting left out. For (NH₄)₂ReF₆, with rubidium standing in for its ammonium, it gave about twice the size that a powder's susceptibility suggests, and the other sign.", "The anisotropy is for 0 K, and includes the dipolar energy. We haven't tested the orbital moments against measurements.", "The remaining notes are on the crystal's structure and ground state.", "The magnetic orders were compared without spin–orbit coupling, which is strong on Ir, and can change which is lowest.", "r²SCAN+U can choose the wrong magnetic order, or give one to a crystal that really has none."], "caution": "Some of these results are doubtful; see the notes after them.", "structure": {"cell": {"a": 5.008, "c": 8.799}, "sites": [["Zn", "2b", 0, 0, 0], ["Fe", "2c", "1/3", "2/3", 0.25], ["Ir", "2d", "2/3", "1/3", 0.25], ["O", "12i", 0.0035, 0.3527, 0.6318]], "relaxed_in": "r²SCAN+U (U = 2.5 eV on Fe)", "starting_structure": "a calculated one from the Alexandria database"}, "values": {"anisotropy_constant_MJ_per_m3": 13.6, "anisotropy_energy_meV_per_magnetic_atom": 4.0, "easy_axis": "[103]", "hard_axis": "[1 0 −0.10]", "direction_is_clear_of_the_known_error": null, "orbital_moments_μB": {"spins along [103]": {"Fe": 0.005, "Ir": -0.017, "O": 0.007}, "spins along [120]": {"Fe": 0.002, "Ir": 0.017, "O": 0.007}}}, "ground_state": {"method": "r²SCAN+U", "program": "dft", "energy_above_hull_meV_per_atom": 120, "magnetic_order": "antiferromagnetic", "kind_of_order_is_decided_in_this_method": false}, "notes_on_the_results": {"notes": ["In the calculated order, spins are opposed in 1/3 of the Fe–Ir pairs at 2.89 Å. The real crystal's pattern can be another.", "These values may be far off, even in sign, since it is an insulator whose Fe has 4 of one spin's d orbitals, and none of the other's, over 80% full.", "Spin–orbit coupling is added to the collinear state by second variation. In r²SCAN the spin moments within atomic spheres are Fe ±3.16; Ir ±0.92; O ±0.28, ±0.20 and ±0.10 μB. This calculation leaves out the U, so its moments and gap differ from the ground state's. The magnetic atoms are taken to be those of Fe and Ir. Without spin–orbit coupling, and on a rough k-mesh, the gap is about 0.2 eV.", "The easiest direction comes out as [103]. Spins along [120] cost 4.05 meV per magnetic atom more, and along [1 0 −0.10], the hardest, 6.68. The barrier between the first two is K = 13.58 MJ/m³, to within about 0.10 from the k-points and their smearing. The order has less symmetry than the crystal, and this is for the domain whose spins are reversed by the shortest step along [110] and kept by that along a.", "In meV per magnetic atom, the energy along [120] less that along [103] is made of +4.04 from spin–orbit coupling in second variation and +0.01 from the dipolar fields between the atoms (without a sample's shape). Half the change in each element's spin–orbit energy is Zn −0.01, Fe +0.21, Ir +3.12, O +0.02. That splits what two elements cause together equally between them, and would add up to the first part if second order were exact.", "Orbital moments are means over a site's atoms, projected on orthogonalised (Löwdin) atomic orbitals, in second variation, and positive where parallel to the atom's spin.", "The dipolar part is summed over the spin density of the run without spin–orbit coupling. It leaves out each atom's field on itself, taking an atom to be all the points that lie nearest to it.", "In its projected form, r²SCAN sees the spin density only along the direction that is being tested, so a tilt of the spins away from that direction has no exchange field.", "The finest k-mesh has 432 points, with a smearing of 0.05 eV. The directions are compared by their free energies at that smearing. The PAW data and the cutoff, of 627 eV, are the defaults of the DFT code.", "The remaining notes are on the crystal's structure and ground state.", "The magnetic order is undecided, since the states that were compared may fill their orbitals differently.", "In its magnetic order, a distortion strains the crystal by up to 1.7% and shifts atoms by up to 0.08 Å, which is averaged out in the structure that is given.", "The ground state's band edges weren't searched for again with spin–orbit coupling, so its gap with that may be too wide.", "The crystal has moments on Ir, which has no U, and in our tests on such compounds so narrow a gap in r²SCAN+U was typically a seventh of HSE06's."]}, "run_times": {"this_property": ["r²SCAN single point (36 atoms, 54 k-points, spin-polarised): 38 s on 8 vCPUs (Intel Xeon).", "NumPy and SciPy, dipolar sum over the spin density: 21 s on 8 vCPUs (Intel Xeon).", "r²SCAN single point with force-theorem magnetic anisotropy, continued from the converged state (36 atoms, 54 k-points, 432-point k-mesh for the non-self-consistent bands, spin-polarised): 6.8 min on 8 vCPUs (Intel Xeon).", "Together these used 62 vCPU-minutes."]}}